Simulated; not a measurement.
{"formula": "TaCl5", "space_group": "C2/m", "property": "relaxed structure and ground state", "method": {"name": "vdW-DF-cx", "program": "VASP 6.6.1", "in_general": "The crystal is relaxed with density functional theory in VASP, a plane-wave PAW code, using vdW-DF-cx, a nonlocal van der Waals functional, with spin. DFT starts from a learned potential's guess (PET-MAD or PET-OMat) where that lies near the starting structure, and from the starting structure too where the guess goes far. A few collinear magnetic orders are tried wherever a moment survives, and the relaxation keeps the starting symmetry unless such an order lowers it. All this is at 0 K, for perfectly ordered crystals, without zero-point energy, spin–orbit coupling or a Hubbard U. VASP gives the energies, forces and stresses, and our own optimiser moves the atoms and the cell, with the stress corrected for the finite cutoff."}, "structure": {"cell": {"a": 18.698, "b": 17.928, "c": 5.918, "beta": 90.46}, "sites": [["Ta", "4g", 0, 0.1093, 0], ["Ta", "8j", 0.1667, 0.3906, 0.4871], ["Cl", "4i", 0.0506, 0, 0.2239], ["Cl", "4i", 0.2826, 0, 0.7336], ["Cl", "4i", 0.384, 0, 0.2923], ["Cl", "8j", 0.0547, 0.1898, 0.2412], ["Cl", "8j", 0.0669, 0.4032, 0.2569], ["Cl", "8j", 0.1, 0.0967, 0.7756], ["Cl", "8j", 0.112, 0.3104, 0.7261], ["Cl", "8j", 0.2215, 0.3103, 0.2483], ["Cl", "8j", 0.2333, 0.0967, 0.283]], "relaxed_in": "vdW-DF-cx", "starting_structure": "a measured one from the Crystallography Open Database", "before_relaxation": {"space_group": "C2/m", "cell": {"a": 18.278, "b": 17.766, "c": 5.85, "beta": 90.62}, "sites": [["Ta", "4g", 0, 0.1106, 0], ["Ta", "8j", 0.1667, 0.3893, 0.4772], ["Cl", "4i", 0.052, 0, 0.225], ["Cl", "4i", 0.2806, 0, 0.7446], ["Cl", "4i", 0.3858, 0, 0.3014], ["Cl", "8j", 0.056, 0.1915, 0.2408], ["Cl", "8j", 0.0651, 0.4019, 0.244], ["Cl", "8j", 0.1021, 0.0974, 0.7735], ["Cl", "8j", 0.1109, 0.3089, 0.7155], ["Cl", "8j", 0.2226, 0.3087, 0.2389], ["Cl", "8j", 0.2316, 0.0976, 0.2893]]}}, "values": {"volume_Å3_per_atom": 27.55, "density_g_per_cm3": 3.6, "formation_energy_eV_per_atom": -1.505, "band_gap_eV": 2.75, "least_direct_gap_eV": 2.77, "magnetic_order": "none"}, "measured": ["Measured at 193 K: a = 18.278 Å, b = 17.766 Å, c = 5.850 Å and β = 90.62° (Rabe and Müller, Zeitschrift für Kristallographie - New Crystal Structures 215, 1, 2000; COD 8101222). The relaxed volume is 4.4% larger. In the measured cell, the relaxed fractional coordinates put every atom within 0.09 Å of its measured place."], "notes_on_the_results": {"notes": ["Relaxed TaCl₅: space group C2/m, 36 atoms in the primitive cell, 27.55 Å³ per atom, 3.60 g/cm³", "Neighbours: Ta1 and Ta2 have 6 Cl at 2.27 to 2.54 Å [TaCl₆ octahedron, uneven bonds, angles 79 to 101°]. Cl1, Cl2 and Cl3 have 2 Ta at 2.54 Å (101° apart). Cl4, Cl5, Cl6, Cl7, Cl8 and Cl9 have 1 Ta at 2.27 to 2.31 Å. The shortest Ta–Ta distance is 3.92 Å.", "The strongest bonds, judged by their lengths, form separate Ta₂Cl₁₀ groups, and the shortest contact between those is Cl–Cl at 3.66 Å.", "Formation energy: −1.505 eV per atom, from bcc Ta (space group Im-3m) and Cl₂ molecules.", "Magnetism: no moments survive from a start with parallel spins.", "Band gap (vdW-DF-cx): 2.75 eV, indirect, from Γ to the zone-boundary point k = (1, 0, 0). The least direct gap is 2.77 eV, at Γ. Here k is in the reciprocal axes of the conventional cell."]}, "run_times": {"this_calculation": ["The learned potential PET-MAD, first guess at the structure, which DFT may not use (36 atoms): 17 s on 4 vCPUs (AMD EPYC).", "VASP, vdW-DF-cx single point (36 atoms, 4 k-points, spin-polarised, light settings): 1.7 min on 32 vCPUs (AMD EPYC).", "The learned potential PET-OMat, finite-difference Hessian to precondition DFT's relaxation, 2 runs (36 atoms): 13 to 14 s each on 4 vCPUs (AMD EPYC).", "VASP, vdW-DF-cx relaxation, 2 runs (36 atoms, 4 steps): 5.8 min (4 k-points) and 19 min (24 k-points) on 32 vCPUs.", "VASP, vdW-DF-cx single point with band energies (36 atoms, 12 k-points, bands at 44 k-points): 9.3 min on 32 vCPUs (AMD EPYC).", "Together these used 19 vCPU-hours."]}}